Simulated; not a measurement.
{"formula": "Cu2InAlTe4", "space_group": "I-42m", "property": "Seebeck coefficient against doping and temperature", "of": {"carriers": "holes"}, "method": {"name": "Boltzmann equation at a constant relaxation time, on r²SCAN's bands with spin–orbit coupling and without rVV10", "program": "The DFT code and BoltzTraP2 26.3.1", "known_error": "In our tests on 18 doped crystals with gaps under 1 eV in r²SCAN, it missed 76 measured coefficients by 24 μV/K in the median, and nine in ten by under 100."}, "notes": ["BoltzTraP2 interpolated the bands from 187 k-points that symmetry leaves distinct, and misses further points near the edges by about 1 meV.", "The undoped values hang on the gap, and the coefficient above all on the assumption that electrons and holes have the same relaxation time. At 300 K they hold only for a perfect crystal, since a real one's defects can outnumber so few carriers.", "Each mass is that of one parabolic band with as many holes and the same conductivity or Seebeck coefficient. Those are of the holes alone, and count the undoped crystal's own among them.", "The values without an axis are for grains of all orientations side by side.", "While one sign of carrier conducts, the coefficient depends on how the relaxation time changes with energy, and not on its length. The second set of values has scattering in proportion to the density of states, which in doped crystals missed measurements by more, nearly always falling short, and sometimes had the wrong sign.", "Doping only moves the Fermi level in the static crystal's bands, which is crude at 10²¹ per cm³. Phonon drag and polarons are left out, and whether the crystal can be so doped or so heated isn't calculated.", "The remaining notes are on the crystal's structure and ground state.", "r²SCAN+rVV10 puts Cu's and Ag's filled d levels too high, so such a compound's gap is typically 0.6 to 1.1 eV too narrow, and can close.", "With spin–orbit coupling a gap in r²SCAN+rVV10 is usually too narrow, so it needn't be nearer the real one than the gap without."], "caution": "Some of these results are doubtful; see the notes after them.", "values": {"net_doping_per_cm3": [1e+18, 1e+19, 1e+20, 1e+21], "seebeck_coefficient_microvolt_per_K": {"300 K": [452, 260, 101, 37], "600 K": [432, 358, 179, 74], "900 K": [-69, 319, 239, 109]}, "seebeck_coefficient_with_scattering_by_density_of_states_microvolt_per_K": {"300 K": [379, 196, 57, 9], "600 K": [242, 284, 113, 18], "900 K": [-223, 143, 157, 32]}, "seebeck_coefficient_by_axis_microvolt_per_K": {"a": {"300 K": [452, 260, 102, 38], "600 K": [417, 359, 181, 77], "900 K": [-108, 307, 243, 114]}, "c": {"300 K": [452, 259, 100, 33], "600 K": [461, 355, 176, 66], "900 K": [38, 346, 232, 96]}}, "conductivity_over_relaxation_time_1e18_per_ohm_m_s": {"300 K": [0.057, 0.57, 5.2, 38], "600 K": [0.059, 0.51, 4.8, 38], "900 K": [0.34, 0.54, 4.5, 36]}, "conductivity_over_relaxation_time_by_axis_1e18_per_ohm_m_s": {"a": {"300 K": [0.056, 0.56, 5.2, 39], "600 K": [0.06, 0.51, 4.8, 39], "900 K": [0.37, 0.55, 4.5, 38]}, "c": {"300 K": [0.059, 0.58, 5.3, 36], "600 K": [0.059, 0.52, 4.9, 35], "900 K": [0.27, 0.52, 4.4, 33]}}, "undoped_seebeck_coefficient_microvolt_per_K": {"300 K": -366, "600 K": -209, "900 K": -147}, "undoped_seebeck_coefficient_with_scattering_by_density_of_states_microvolt_per_K": {"300 K": -643, "600 K": -365, "900 K": -256}, "undoped_seebeck_coefficient_by_axis_microvolt_per_K": {"a": {"300 K": -420, "600 K": -247, "900 K": -182}, "c": {"300 K": -229, "600 K": -108, "900 K": -43}}, "undoped_conductivity_over_relaxation_time_1e18_per_ohm_m_s": {"300 K": 9.3e-05, "600 K": 0.037, "900 K": 0.36}, "undoped_conductivity_over_relaxation_time_by_axis_1e18_per_ohm_m_s": {"a": {"300 K": 0.0001, "600 K": 0.041, "900 K": 0.4}, "c": {"300 K": 8e-05, "600 K": 0.031, "900 K": 0.28}}, "undoped_carriers_of_each_sign_per_cm3": {"300 K": 500000000000000.0, "600 K": 2.2e+17, "900 K": 2.4e+18}, "fermi_level_below_the_valence_band_top_eV": {"300 K": [-0.06, 0.0, 0.1, 0.36], "600 K": [-0.19, -0.07, 0.07, 0.35], "900 K": [-0.27, -0.17, 0.02, 0.32]}, "conductivity_mass_in_electron_masses": {"300 K": [0.49, 0.5, 0.54, 0.73], "600 K": [0.55, 0.55, 0.58, 0.75], "900 K": [0.61, 0.61, 0.63, 0.78]}, "seebeck_mass_in_electron_masses": {"300 K": [0.73, 0.74, 0.79, 1.2], "600 K": [0.81, 0.81, 0.86, 1.3], "900 K": [0.92, 0.93, 0.97, 1.3]}, "highest_power_factor_over_relaxation_time_1e10_W_per_m_K2_s": {"300 K": 5.5, "600 K": 20, "900 K": 43}, "doping_at_that_power_factor_per_cm3": {"300 K": 6e+19, "600 K": 1e+21, "900 K": 1e+21}, "seebeck_coefficient_at_that_power_factor_microvolt_per_K": {"300 K": 127, "600 K": 74, "900 K": 109}, "with_a_coefficient_of_at_least_100_microvolt_per_K": {"highest_power_factor_over_relaxation_time_1e10_W_per_m_K2_s": {"600 K": 18}, "doping_at_that_power_factor_per_cm3": {"600 K": 4e+20}, "seebeck_coefficient_at_that_power_factor_microvolt_per_K": {"600 K": 100}}, "gap_of_these_bands_eV": 0.5}, "structure": {"cell": {"a": 6.1, "c": 12.197}, "sites": [["Cu", "4d", 0, 0.5, 0.25], ["In", "2a", 0, 0, 0], ["Al", "2b", 0, 0, 0.5], ["Te", "8i", 0.2372, 0.2372, 0.3638]], "relaxed_in": "r²SCAN+rVV10", "starting_structure": "a calculated one from the Alexandria database"}, "ground_state": {"method": "r²SCAN+rVV10", "program": "dft", "energy_above_hull_meV_per_atom": 3, "magnetic_order": "none"}, "notes_on_the_results": {"notes": ["The undoped crystal's own electrons and holes change the coefficient by 10 μV/K or more up to 10¹⁸ per cm³ at 600 K and up to 10¹⁹ at 900 K, and the second set's often at heavier doping and lower temperature too. Those values, of which some even have their sign reversed, hang on the gap, and on giving electrons and holes the same relaxation time. r²SCAN usually makes a gap too narrow. HSE06 gives these bands a gap of 1.00 eV.", "The bands have a gap of 0.50 eV, against a gap of 0.66 eV without spin–orbit coupling.", "Within 0.3 eV of their top, the valence bands have maxima at Γ (one valley) and at Γ (one valley, 0.01 eV lower).", "The highest power factor is sought among the dopings of 10¹⁷ to 10²¹ per cm³ that give the coefficient the carriers' own sign, and leave the Fermi level within 0.5 eV of the gap. At 600 and 900 K it is still rising at one of those limits. At 600 K its coefficient is under 100 μV/K in size, so the carriers' own conduction of heat would leave a poor thermoelectric."]}, "run_times": {"this_property": ["r²SCAN single point, 2 runs (8 atoms): 9 s (75 k-points) and 13 s (200 k-points) on 4 vCPUs (AMD EPYC).", "r²SCAN single point with band energies, 2 runs (8 atoms, 5×5×5 k-mesh): 9 s (bands at 7 k-points) and 28 s (bands at 70 k-points) on 4 vCPUs.", "r²SCAN+SOC single point with band energies, 4 runs (8 atoms, 75 k-points): from 14 s (bands at 27 k-points) to 36 s (bands at 97 k-points) on 16 vCPUs (AMD EPYC), summing to 89 s.", "BoltzTraP2, band interpolation and Boltzmann transport (8 atoms, 12 bands, 187 irreducible k-points): 8 s on 4 vCPUs (AMD EPYC).", "BoltzTraP2, band interpolation and search for valleys (8 atoms, 12 bands, 187 irreducible k-points): 7 s on 4 vCPUs (AMD EPYC).", "Together these used 29 vCPU-minutes."]}}